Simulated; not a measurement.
{"formula": "ZnIBr", "space_group": "Ima2", "property": "electric field gradients and quadrupole couplings", "method": {"name": "r²SCAN+rVV10", "program": "dft", "known_error": "In our tests on 74 crystals, 83 quadrupole couplings of various elements lay typically 10% from the measured ones, and within 25% four times in five, though small ones can be far off."}, "notes": ["The gradients are for atoms at rest. Vzz is the tensor's principal value of largest size. A coupling is the size of eQVzz/h, for the isotope's tabulated quadrupole moment Q (Stone, IAEA, INDC(NDS)-0833, 2021).", "Spin–orbit coupling is left out, which can move the gradients at and beside I. In our tests it moved some heavy elements' by next to nothing, and Bi's in Bi₂Se₃ by over half.", "The remaining notes are on the crystal's structure and ground state.", "The gap of a halide in r²SCAN+rVV10 is typically 25 to 35% too narrow, by our tests.", "With spin–orbit coupling a gap in r²SCAN+rVV10 is usually too narrow, so it needn't be nearer the real one than the gap without."], "structure": {"cell": {"a": 6.373, "b": 5.994, "c": 10.757}, "sites": [["Zn", "4a", 0, 0, 0], ["I", "4b", 0.25, 0.2476, 0.3695], ["Br", "4b", 0.25, 0.7175, 0.6219]], "relaxed_in": "r²SCAN+rVV10", "starting_structure": "a calculated one from the Alexandria database"}, "values": {"sites": {"Zn": {"Vzz_1e21_V_per_m2": -0.81, "asymmetry": 0.73, "isotope": "67Zn", "quadrupole_coupling_size_MHz": 2.4, "highest_NQR_line_MHz": 0.665}, "I": {"Vzz_1e21_V_per_m2": -39.3, "asymmetry": 0.19, "isotope": "127I", "quadrupole_coupling_size_MHz": 654, "highest_NQR_line_MHz": 195}, "Br": {"Vzz_1e21_V_per_m2": -25.5, "asymmetry": 0.03, "Vzz_axis": "at 90° to its shortest bond (to Zn)", "isotope": "79Br", "quadrupole_coupling_size_MHz": 191, "highest_NQR_line_MHz": 95.4}}}, "ground_state": {"method": "r²SCAN+rVV10", "program": "dft", "energy_above_hull_meV_per_atom": 31, "magnetic_order": "none"}, "notes_on_the_results": {"notes": ["Among the atoms of Br, Vzz lies along 2 different directions.", "By Löwdin's projections, Br's p orbital along the axis of Vzz holds 1.98 electrons, and the two across it 1.80 each on average. These counts move charge from anions to cations, so they compare only between sites with like neighbours, and to about 0.03 electron. In our tests an imbalance of under 0.2 electron followed the gradient poorly.", "The remaining notes are on the crystal's structure and ground state.", "The crystal's relaxation began in space group C2 with 6 atoms in the primitive cell, and ended within 0.03 Å of the higher symmetry of space group Ima2."]}, "run_times": {"this_property": ["r²SCAN+rVV10 single point with electric field gradients (6 atoms, 200 k-points): 29 s on 4 vCPUs (Intel Xeon).", "r²SCAN+rVV10 single point (6 atoms, 200 k-points): 65 s on 4 vCPUs (Intel Xeon).", "Together these used 6.3 vCPU-minutes."]}}